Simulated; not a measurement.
{"formula": "K3SiSe3", "space_group": "C2/m", "property": "relaxed structure and formation energy", "method": {"name": "r²SCAN+rVV10", "program": "dft"}, "notes": ["A learned potential took the relaxation's first steps, and DFT finished it. No distortion of lower symmetry was looked for, except any that an order of spins or orbitals brings, so the crystal may be unstable against one.", "The hull is built from a list of measured and predicted phases of these elements, in the same method. Most of those were relaxed by a learned potential and then loosely by DFT, which in a few left the potential's cell as it was.", "A label such as K1 counts that element's sites, in the structure's order.", "The formation energy is relative to bcc K, diamond Si and trigonal Se.", "The gap in r²SCAN+rVV10 is typically 20 to 30% too narrow, by our tests."], "caution": "Some of these results are doubtful; see the notes after them.", "values": {"formation_energy_eV_per_atom": -1.243, "energy_above_hull_meV_per_atom": 0, "cohesive_energy_eV_per_atom": 3.48, "band_gap_eV": 3.19, "gap_is_direct": false, "least_direct_gap_eV": 3.25, "density_g_per_cm3": 3.02, "volume_Å3_per_atom": 30.04, "magnetic_order": "none", "dimensions_of_bonding": 3, "is_polar": false, "nearest_neighbours_Å": {"Si–Se": 2.28, "K–Se": 3.24}, "neighbours": {"K1": "6 Se (2 at 3.24, 2 at 3.36 and 2 at 3.56 Å)", "K2": "6 Se (2 at 3.24, 2 at 3.25 and 2 at 3.44 Å)", "K3": "6 Se (2 at 3.37, 2 at 3.42 and 2 at 3.44 Å) [distorted KSe₆ trigonal prism]", "Si": "3 Se (2 at 2.28 and 1 at 2.29 Å) and 1 Si at 2.38 Å [SiSe₃, with angles of 109 and 110°]", "Se1": "1 Si at 2.29 Å and 6 K (2 at 3.36, 2 at 3.37 and 2 at 3.44 Å)", "Se2": "1 Si at 2.28 Å and 6 K at 3.24 to 3.56 Å"}, "shortest_distances_of_other_pairs_Å": {"K–K": 3.68, "K–Si": 3.78}, "lowest_mixture_of_other_formulas": [{"formula": "K4SiSe4", "space_group": "P-43n", "share_of_atoms": 0.964, "formation_energy_eV_per_atom": -1.272, "structure_is_by_analogy": true}, {"formula": "Si", "share_of_atoms": 0.036}], "energy_above_that_mixture_meV_per_atom": -17}, "structure": {"cell": {"a": 8.934, "b": 12.675, "c": 8.303, "beta": 116.54}, "sites": [["K", "4e", 0.25, 0.25, 0], ["K", "4h", 0, 0.1645, 0.5], ["K", "4i", 0.2846, 0, 0.3179], ["Si", "4i", 0.3871, 0, 0.852], ["Se", "4i", 0.1369, 0, 0.8672], ["Se", "8j", 0.0961, 0.3526, 0.297]], "relaxed_in": "r²SCAN+rVV10", "before_relaxation": {"source": "a calculated one, made by putting other elements into a structure from the Materials Project or the Crystallography Open Database and relaxing it with the learned potential PET-OMat", "space_group": "C2/m", "cell": {"a": 9.114, "b": 12.981, "c": 8.497, "beta": 116.71}, "sites": [["K", "4e", 0.25, 0.25, 0], ["K", "4h", 0, 0.1651, 0.5], ["K", "4i", 0.2861, 0, 0.3164], ["Si", "4i", 0.3882, 0, 0.8535], ["Se", "4i", 0.1402, 0, 0.8667], ["Se", "8j", 0.0956, 0.355, 0.2943]]}}, "notes_on_the_results": {"notes": ["Learned potentials relaxed some other structures of this formula and put them higher, and DFT didn't calculate them, so one may still be lower. The nearest is in space group P2_1/c, and is estimated to lie about 10 meV per atom higher.", "The relaxed crystal is itself among the listed phases, one built by analogy with a form of K₃GeSe₃.", "No moments survive from a start with parallel spins.", "The band gap is indirect, from a point near k = (0.58, 0, 0.14) to a point near k = (0.07, 0, 0.05). The least direct gap lies at a point near k = (0.26, 0, 0.29). Here k is in the reciprocal axes of the conventional cell."], "on_the_method": {"known_error": "On compounds with a large volume per atom in our tests, it missed measured formation enthalpies by 0.06 eV per atom and volumes by 1.7% on average. Its competing phases and elements may have used any of our builds. Put on one zero, their energies agreed within 0.13 meV per atom in nine of ten, but about one magnetic run in fifty ended in another state."}}, "run_times": {"relaxation_and_ground_state": ["The learned potential PET-MAD, first guess at the structure, which DFT may not use (14 atoms): 14 s on 4 vCPUs (AMD EPYC).", "r²SCAN+rVV10 single point (14 atoms, 3×3×3 k-mesh, spin-polarised): 22 s on 4 vCPUs (AMD EPYC).", "r²SCAN+rVV10 single point (14 atoms, 84 k-points): 9 s on 16 vCPUs (AMD EPYC).", "r²SCAN+rVV10 relaxation (14 atoms, 3×3×3 k-mesh, 7 steps): 11 s on 16 vCPUs (AMD EPYC).", "r²SCAN+rVV10 single point with band energies, 3 runs (14 atoms, 3×3×3 k-mesh): from 5 s (bands at 30 k-points) to 13 s (bands at 75 k-points) on 16 vCPUs (AMD EPYC), summing to 26 s.", "Together these used 15 vCPU-minutes."]}}